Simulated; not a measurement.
{"formula": "Li2MgCrF6", "space_group": "P1", "property": "magnetic ground state among collinear orders", "method": {"name": "r²SCAN+U (U = 1 eV on Cr)", "program": "dft", "known_error": "On oxides and halides with a U in our tests, it told rightly whether a magnet has a net moment or is an antiferromagnet in 158 of 184, missed measured ordered moments by 0.3 μB on average, and gave an order to 10 of 11 that really have none. Its competing phases and elements may have used any of our builds. Put on one zero, their energies agreed within 0.13 meV per atom in nine of ten, but about one magnetic run in fifty ended in another state."}, "notes": ["The moments are spins alone, and a site's is that within a sphere whose radius is about 0.4 of its atom's shortest bond.", "In our tests on five chlorides and bromides, the gap in r²SCAN with a U was up to 1.5 eV too narrow. We have tested no fluoride, whose gap may be several eV too narrow."], "caution": "Some of these results are doubtful; see the notes after them.", "values": {"magnetic_order": "ferromagnetic", "kind_of_order_is_decided_in_this_method": false, "net_moment_μB_per_formula_unit": 4.0, "magnetisation_T": 0.44, "site_moments_μB": {"Cr": 3.12}}, "structure": {"cell": {"a": 4.987, "b": 5.162, "c": 5.352, "alpha": 64.52, "beta": 89.83, "gamma": 61.61}, "sites": [["Li", "1a", 0, 0, 0], ["Li", "1a", 0.4913, 0.9844, 0.51], ["Mg", "1a", 0.2762, 0.4326, 0.88], ["Cr", "1a", 0.773, 0.4326, 0.3723], ["F", "1a", 0.0337, 0.5805, 0.1413], ["F", "1a", 0.2115, 0.8849, 0.7048], ["F", "1a", 0.3382, 0.9902, 0.1601], ["F", "1a", 0.5459, 0.2573, 0.647], ["F", "1a", 0.679, 0.2514, 0.1471], ["F", "1a", 0.8819, 0.5595, 0.6465]], "relaxed_in": "r²SCAN+U (U = 1 eV on Cr)", "starting_structure": "a calculated one from the Alexandria database"}, "ground_state": {"method": "r²SCAN+U", "program": "dft", "energy_above_hull_meV_per_atom": 55}, "notes_on_the_results": {"notes": ["The lowest orders that were compared lie within 1 meV per magnetic atom of each other, so in this method the crystal would order only below about 10 K, if at all, unless other pairs of spins couple more strongly.", "The lowest calculated mixture of competing phases rests on the fitted energy of Cr, with which that metal's compounds are usually off by 0.1 eV for each of its atoms, and seldom by over 0.3. Alloys and other metal-rich compounds of Cr are left out in r²SCAN+U, and one of them might lower the mixture.", "The magnetic order is undecided, since the lowest states are too close to rank with confidence. One of them has opposed spins and no net moment, and the values are for another.", "This is the lowest state found from eight collinear starts. With the full k-points, and relaxed only where that promised a gain, the best other state, in which the share of Cr–Cr pairs that are opposed is all at 4.99 Å, none at 5.16 Å and none at 5.35 Å, lies within 0.1 meV per Cr of it.", "The electrons with a U may settle in several states, and this is the lowest that a search found in this cell."]}}